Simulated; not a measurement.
{"material": "Fm-3m ScB₁₂(111) on P6₃/mmc Be(0001)", "family": "joints between two conductors", "design": {"substrate": "Be", "film": "ScB12", "fit": 1}, "method": "One abrupt interface between two stoichiometric slabs in vacuum, at 0 K, with the film strained to the substrate. Indices are on the axes of each space group's standard setting. Each crystal was relaxed beforehand in r²SCAN+rVV10 in VASP. The learned potential PET-MAD ranked its faces and endings, and with D3 chose the arrangement, and but for magnetic metals and some other magnets set the film's thinning and inner displacements and each slab's far face, which DFT holds as they are. r²SCAN+rVV10 in our DFT code (PAW, 480 eV, dipole correction) relaxed up to 6 Å on each side of the interface, and the same atoms of each slab alone, for up to three pairs of endings. The values are those of the pair with the highest work of separation less the cost of its two cuts, which is the potential's less what the bare slabs gain in DFT.", "check_against_measurements": {"summary": "The works were compared with published values for 30 pairs. The 6 pairs of solid elements, whose values rest on estimated surface energies, were 0.27 J/m² off (root mean square), but the 24 of a metal on a carbide, nitride or boride, mostly measured as liquid drops and then raised by 28% (the median by which the solid metals' calculated surface energies exceed their liquids' measured surface tensions), were 1.3 J/m² too high on average, and their differences hardly beat predicting none (1.15 against 1.26 J/m²). The work functions of 41 faces, nearly all of elements, were 0.31 eV off, and 0.11 eV too low on average. Works between other compounds, and the distance, are unchecked. About a fifth of the library was added after this comparison: most of its magnets, ordered alloys and semimetals, every crystal of over 24 atoms, and those with Pr, Nd or a noble gas.", "properties": {"work of separation": {"bar": "missed, with an error in a change of 1.18 J/m², against a bar of 0.45 and 1.44 for predicting no change", "least_change_taken_as_resolved": "1.45 J/m²"}, "contact potential": {"bar": "missed, with an error in a change of 0.41 eV, against a bar of 0.30 and 0.82 for predicting no change", "least_change_taken_as_resolved": "0.45 eV"}}}, "warnings": ["Nothing tests how far the two crystals would react in time, or whether this interface could be grown. Other faces, endings or oxygen contents can give very different values."], "caution": "Some of these results are doubtful; see the notes after them.", "substrate": {"formula": "Be", "space_group": "P6_3/mmc", "lattice_lengths_A": [2.261, 2.261, 3.574], "face": "(0001)", "cells_in_the_ending": 1, "outer_planes_before_relaxing": "Be, Be at 1.8 Å", "bare_work_function_eV": 5.44}, "film": {"formula": "ScB12", "space_group": "Fm-3m", "lattice_lengths_A": [7.398, 7.398, 7.398], "face": "(111)", "cells_in_the_ending": 1, "outer_planes_before_relaxing": "B₆, B₃ at 1.4 Å, Sc at 2.1 Å, B₃ at 2.8 Å", "on_the_relaxed_bare_face": "each element's outermost atom lies at a depth of 0.0 Å for B and 2.6 Å for Sc", "note": "The lattice lengths are the unstrained crystal's, and the bare levels the strained film's.", "bare_work_function_eV": 5.57}, "fit": "3 cells of ScB₁₂(111) on 16 of Be(0001), with [11-2] along [11-20], in 70.9 Å² and 213 atoms; the film is strained by −0.2% and −0.2% in the plane and +0.1% along its normal", "values": {"work_of_separation_J_per_m2": 3.85, "shortest_distance_across_A": 1.85, "contact_potential_eV": 0.13}, "standard_errors": {}, "definitions": {"work_of_separation_J_per_m2": "The energy to part the interface into two relaxed slabs, with the film still strained.", "shortest_distance_across_A": "The shortest distance between an atom of the substrate and one of the film.", "contact_potential_eV": "The film's work function less the substrate's, on the bare faces that join."}, "search": ["the learned potential PET-MAD, with D3's dispersion, relaxed 32 placings of 2 pairs of endings, and has a work of separation of 4.43 J/m² for this one", "Be ends, before relaxing and in one cell of its face, in Be, Be at 1.8 Å", "ScB₁₂ ends, before relaxing and in one cell of its face, in B₆, B₃ at 1.4 Å, Sc at 2.1 Å, B₃ at 2.8 Å"], "other_endings": ["in the same DFT with ScB₁₂ ending in B₃, Sc at 0.7 Å, B₃ at 1.4 Å, B₆ at 2.8 Å, which ranks 0.33 J/m² behind: contact potential −0.38 eV and work of separation 3.49 J/m², with a bare work function of 5.06 eV for ScB₁₂ and B–Be nearest across (its joined cell's furthest atom, of B, moved 0.34 Å)"], "bonding": "shortest distance across 1.85 Å (B–Be, the film's atom first); contacts within 1.17 times their covalent radii and 0.7 Å of both atoms' shortest: B–Be 45.2 per nm² at 1.85–2.10 Å", "structure": {"cell_A": [[9.046, 0.0, 0.0], [-4.523, 7.834, 0.0], [0.0, 0.0, 35.84]], "symbols": "Be Be Be Be Be Be Be Be Be Be Be Be Be Be Be Be Be Be Be Be Be Be Be Be Be Be Be Be Be Be Be Be Be Be Be Be Be Be Be Be Be Be Be Be Be Be Be Be Be Be Be Be Be Be Be Be Be Be Be Be Be Be Be Be Be Be Be Be Be Be Be Be Be Be Be Be Be Be Be Be Be Be Be Be Be Be Be Be Be Be Be Be Be Be Be Be B B B Sc B B B B B B B B B B B B Sc B B B B B B B B B B B B Sc B B B B B B B B B B B B Sc B B B B B B B B B B B B Sc B B B B B B B B B B B B Sc B B B B B B B B B B B B Sc B B B B B B B B B B B B Sc B B B B B B B B B B B B Sc B B B B B B B B B", "substrate_atoms": 96, "positions_from_the_learned_potential_A": [[-0.0, 1.31, 7.03], [1.13, 0.66, 8.86], [0.0, 1.31, 10.64], [1.13, 0.66, 12.42], [0.01, 1.31, 14.23], [1.12, 0.61, 16.0], [-1.13, 3.26, 7.03], [0.0, 2.61, 8.86], [-1.13, 3.27, 10.64], [0.0, 2.61, 12.43], [-1.1, 3.26, 14.18], [0.05, 2.61, 15.99], [-2.26, 5.22, 7.03], [-1.13, 4.57, 8.86], [-2.26, 5.22, 10.64], [-1.13, 4.57, 12.42], [-2.26, 5.22, 14.2], [-1.19, 4.54, 15.99], [-3.39, 7.18, 7.03], [-2.26, 6.53, 8.86], [-3.39, 7.18, 10.64], [-2.26, 6.53, 12.42], [-3.37, 7.2, 14.17], [-2.21, 6.48, 15.99], [2.26, 1.31, 7.03], [3.39, 0.66, 8.86], [2.26, 1.31, 10.64], [3.39, 0.65, 12.43], [2.26, 1.34, 14.21], [3.36, 0.69, 15.99], [1.13, 3.26, 7.03], [2.26, 2.61, 8.86], [1.13, 3.27, 10.64], [2.26, 2.61, 12.44], [1.17, 3.25, 14.21], [2.26, 2.62, 16.23], [-0.0, 5.22, 7.03], [1.13, 4.57, 8.86], [0.0, 5.22, 10.64], [1.14, 4.57, 12.42], [0.01, 5.19, 14.17], [1.11, 4.6, 16.0], [-1.13, 7.18, 7.03], [0.0, 6.53, 8.86], [-1.13, 7.18, 10.64], [-0.0, 6.53, 12.39], [-1.14, 7.21, 14.18], [-0.01, 6.52, 15.77], [4.52, 1.31, 7.03], [5.65, 0.66, 8.86], [4.53, 1.31, 10.64], [5.65, 0.66, 12.42], [4.52, 1.31, 14.22], [5.65, 0.6, 15.99], [3.39, 3.26, 7.03], [4.52, 2.61, 8.86], [3.4, 3.27, 10.64], [4.52, 2.61, 12.42], [3.36, 3.24, 14.21], [4.56, 2.61, 15.99], [2.26, 5.22, 7.03], [3.39, 4.57, 8.86], [2.26, 5.22, 10.64], [3.39, 4.57, 12.43], [2.26, 5.21, 14.23], [3.37, 4.53, 15.99], [1.13, 7.18, 7.03], [2.26, 6.53, 8.86], [1.13, 7.18, 10.64], [2.26, 6.52, 12.42], [1.15, 7.18, 14.14], [2.31, 6.55, 15.99], [6.78, 1.31, 7.03], [7.92, 0.66, 8.86], [6.79, 1.31, 10.64], [7.92, 0.66, 12.42], [6.78, 1.29, 14.14], [7.87, 0.67, 15.99], [5.65, 3.26, 7.03], [6.78, 2.61, 8.86], [5.66, 3.27, 10.64], [6.79, 2.62, 12.4], [5.62, 3.27, 14.17], [6.78, 2.62, 15.77], [4.52, 5.22, 7.03], [5.65, 4.57, 8.86], [4.53, 5.22, 10.64], [5.65, 4.57, 12.42], [4.51, 5.2, 14.18], [5.67, 4.63, 15.99], [3.39, 7.18, 7.03], [4.52, 6.53, 8.86], [3.4, 7.18, 10.64], [4.53, 6.53, 12.4], [3.38, 7.19, 14.14], [4.54, 6.52, 15.77], [-1.88, 4.38, 28.81], [-1.71, 5.96, 28.8], [5.88, 5.32, 28.8], [0.75, 5.2, 28.07], [-1.32, 3.42, 27.59], [7.88, 1.69, 27.57], [0.24, 2.69, 27.58], [5.28, 4.33, 26.15], [6.74, 3.48, 26.13], [5.33, 6.1, 26.11], [-2.26, 6.94, 26.13], [-0.75, 4.33, 26.14], [-0.75, 6.02, 26.12], [-0.26, 1.71, 24.69], [-0.22, 3.47, 24.68], [7.28, 2.63, 24.68], [-2.26, 5.21, 24.0], [0.25, 0.87, 23.32], [0.25, 4.33, 23.31], [6.3, 2.6, 23.32], [-2.24, 6.94, 21.87], [-0.77, 6.1, 21.87], [6.81, 3.48, 21.87], [-0.77, 4.33, 21.86], [0.76, 1.75, 21.87], [0.76, 3.44, 21.87], [-3.33, 6.83, 20.4], [5.92, 3.47, 20.4], [-0.32, 5.33, 20.4], [-0.62, 2.59, 19.9], [-3.04, 5.88, 18.98], [6.6, 4.2, 18.99], [-1.29, 5.56, 18.98], [-0.84, 4.28, 17.87], [0.72, 3.51, 17.65], [8.21, 0.93, 17.87], [0.71, 1.71, 17.68], [6.68, 1.69, 17.37], [6.69, 3.51, 17.39], [2.64, 6.99, 28.81], [7.33, 0.74, 28.8], [5.88, 0.09, 28.8], [-3.77, 7.81, 28.07], [3.2, 6.03, 27.59], [3.36, 4.31, 27.57], [4.77, 5.3, 27.58], [0.75, 6.94, 26.15], [2.22, 6.09, 26.13], [5.33, 0.87, 26.11], [6.79, 1.72, 26.13], [3.77, 6.95, 26.14], [8.3, 0.8, 26.12], [4.27, 4.32, 24.69], [4.3, 6.08, 24.68], [2.75, 5.24, 24.68], [2.27, 7.82, 24.0], [4.77, 3.48, 23.32], [4.77, 6.94, 23.31], [1.78, 5.21, 23.32], [6.81, 1.72, 21.87], [8.27, 0.87, 21.87], [2.29, 6.09, 21.87], [3.75, 6.94, 21.86], [5.28, 4.36, 21.87], [5.28, 6.05, 21.87], [5.91, 1.73, 20.4], [1.2, 6.19, 20.4], [4.21, 7.72, 20.4], [3.7, 5.1, 19.89], [6.59, 1.0, 18.98], [1.49, 7.15, 18.98], [3.24, 7.49, 18.98], [3.79, 7.07, 17.37], [5.36, 6.15, 17.38], [3.83, 3.49, 17.65], [5.27, 4.45, 17.87], [2.26, 4.4, 17.68], [2.37, 6.12, 17.87], [2.64, 1.76, 28.81], [2.81, 3.35, 28.8], [1.35, 2.71, 28.8], [5.28, 2.59, 28.07], [3.2, 0.81, 27.59], [-1.16, 6.92, 27.57], [4.77, 0.08, 27.58], [0.75, 1.72, 26.15], [2.22, 0.87, 26.13], [0.8, 3.48, 26.11], [2.26, 4.33, 26.13], [3.77, 1.72, 26.14], [3.77, 3.41, 26.12], [-0.26, 6.93, 24.69], [4.3, 0.86, 24.68], [2.75, 0.01, 24.68], [2.27, 2.6, 24.0], [0.25, 6.09, 23.32], [4.77, 1.72, 23.31], [-2.74, 7.82, 23.32], [2.28, 4.33, 21.87], [3.75, 3.48, 21.87], [2.29, 0.87, 21.87], [3.75, 1.72, 21.86], [0.76, 6.98, 21.87], [5.28, 0.83, 21.87], [1.21, 4.4, 20.43], [1.24, 0.79, 20.43], [4.35, 2.62, 20.43], [3.71, 0.11, 19.89], [1.74, 3.47, 19.12], [1.78, 1.71, 19.12], [3.29, 2.62, 19.12], [3.82, 1.7, 17.68], [5.27, 0.75, 17.87], [-0.73, 5.98, 17.39], [0.85, 6.89, 17.37], [-2.16, 6.91, 17.88], [2.25, 0.8, 17.65]], "relaxed_positions_A": [[-0.0, 1.31, 7.03], [1.13, 0.66, 8.86], [0.0, 1.31, 10.64], [1.14, 0.65, 12.43], [0.01, 1.32, 14.22], [1.17, 0.7, 15.95], [-1.13, 3.26, 7.03], [0.0, 2.61, 8.86], [-1.13, 3.27, 10.64], [0.01, 2.62, 12.44], [-1.1, 3.26, 14.21], [0.1, 2.62, 15.98], [-2.26, 5.22, 7.03], [-1.13, 4.57, 8.86], [-2.26, 5.22, 10.64], [-1.12, 4.57, 12.44], [-2.25, 5.23, 14.25], [-1.18, 4.53, 16.06], [-3.39, 7.18, 7.03], [-2.26, 6.53, 8.86], [-3.39, 7.18, 10.64], [-2.25, 6.53, 12.44], [-3.36, 7.22, 14.2], [-2.21, 6.52, 16.07], [2.26, 1.31, 7.03], [3.39, 0.66, 8.86], [2.26, 1.31, 10.64], [3.39, 0.66, 12.44], [2.26, 1.36, 14.21], [3.33, 0.74, 15.98], [1.13, 3.26, 7.03], [2.26, 2.61, 8.86], [1.13, 3.27, 10.64], [2.27, 2.62, 12.45], [1.16, 3.26, 14.21], [2.27, 2.64, 16.12], [-0.0, 5.22, 7.03], [1.13, 4.57, 8.86], [0.0, 5.22, 10.64], [1.14, 4.57, 12.43], [0.02, 5.19, 14.19], [1.15, 4.55, 15.99], [-1.13, 7.18, 7.03], [0.0, 6.53, 8.86], [-1.13, 7.18, 10.64], [0.0, 6.53, 12.41], [-1.13, 7.21, 14.21], [-0.03, 6.5, 15.84], [4.52, 1.31, 7.03], [5.65, 0.66, 8.86], [4.53, 1.31, 10.64], [5.65, 0.65, 12.44], [4.52, 1.31, 14.23], [5.62, 0.61, 16.07], [3.39, 3.26, 7.03], [4.52, 2.61, 8.86], [3.4, 3.27, 10.64], [4.53, 2.61, 12.43], [3.38, 3.25, 14.21], [4.5, 2.62, 15.98], [2.26, 5.22, 7.03], [3.39, 4.57, 8.86], [2.26, 5.22, 10.64], [3.4, 4.57, 12.44], [2.27, 5.22, 14.23], [3.38, 4.5, 16.0], [1.13, 7.18, 7.03], [2.26, 6.53, 8.86], [1.13, 7.18, 10.64], [2.26, 6.52, 12.44], [1.14, 7.17, 14.18], [2.32, 6.52, 16.06], [6.78, 1.31, 7.03], [7.92, 0.66, 8.86], [6.79, 1.31, 10.64], [7.92, 0.66, 12.44], [6.77, 1.3, 14.18], [7.93, 0.7, 16.08], [5.65, 3.26, 7.03], [6.78, 2.61, 8.86], [5.66, 3.27, 10.64], [6.79, 2.62, 12.41], [5.63, 3.26, 14.19], [6.79, 2.63, 15.84], [4.52, 5.22, 7.03], [5.65, 4.57, 8.86], [4.53, 5.22, 10.64], [5.66, 4.57, 12.44], [4.51, 5.2, 14.22], [5.65, 4.63, 16.06], [3.39, 7.18, 7.03], [4.52, 6.53, 8.86], [3.4, 7.18, 10.64], [4.53, 6.53, 12.42], [3.38, 7.19, 14.19], [4.57, 6.53, 15.85], [-1.89, 4.36, 28.89], [-1.72, 5.95, 28.88], [5.87, 5.3, 28.88], [0.75, 5.19, 28.15], [-1.33, 3.4, 27.66], [7.88, 1.68, 27.65], [0.24, 2.68, 27.66], [5.27, 4.31, 26.22], [6.74, 3.47, 26.2], [5.32, 6.08, 26.18], [-2.26, 6.93, 26.2], [-0.75, 4.32, 26.21], [-0.75, 6.01, 26.19], [-0.26, 1.69, 24.76], [-0.23, 3.46, 24.76], [7.27, 2.61, 24.76], [-2.26, 5.2, 24.08], [0.24, 0.86, 23.39], [0.24, 4.31, 23.39], [6.3, 2.59, 23.39], [-2.24, 6.93, 21.94], [-0.78, 6.08, 21.95], [6.81, 3.47, 21.94], [-0.78, 4.31, 21.94], [0.76, 1.74, 21.95], [0.75, 3.43, 21.94], [-3.33, 6.82, 20.48], [5.91, 3.46, 20.47], [-0.32, 5.32, 20.48], [-0.65, 2.58, 19.93], [-3.03, 5.88, 19.08], [6.57, 4.19, 19.07], [-1.29, 5.53, 19.06], [-0.84, 4.27, 17.92], [0.7, 3.49, 17.71], [8.19, 0.91, 17.95], [0.69, 1.68, 17.71], [6.69, 1.69, 17.46], [6.69, 3.48, 17.48], [2.64, 6.97, 28.89], [7.33, 0.73, 28.88], [5.87, 0.08, 28.88], [-3.78, 7.8, 28.15], [3.2, 6.02, 27.66], [3.35, 4.29, 27.65], [4.76, 5.29, 27.66], [0.75, 6.93, 26.22], [2.21, 6.08, 26.2], [5.32, 0.86, 26.18], [6.78, 1.7, 26.2], [3.77, 6.93, 26.21], [8.29, 0.79, 26.19], [4.26, 4.31, 24.76], [4.29, 6.07, 24.76], [2.75, 5.22, 24.76], [2.26, 7.81, 24.08], [4.76, 3.47, 23.39], [4.77, 6.93, 23.39], [1.77, 5.2, 23.39], [6.8, 1.7, 21.94], [8.27, 0.86, 21.95], [2.28, 6.08, 21.94], [3.75, 6.93, 21.94], [5.28, 4.35, 21.95], [5.27, 6.04, 21.94], [5.92, 1.72, 20.47], [1.18, 6.19, 20.47], [4.21, 7.69, 20.47], [3.72, 5.1, 19.92], [6.59, 0.99, 19.06], [1.48, 7.14, 19.06], [3.23, 7.48, 19.07], [3.78, 7.03, 17.47], [5.34, 6.13, 17.49], [3.82, 3.48, 17.71], [5.26, 4.44, 17.92], [2.26, 4.39, 17.73], [2.36, 6.11, 17.93], [2.64, 1.75, 28.89], [2.81, 3.34, 28.88], [1.35, 2.69, 28.88], [5.27, 2.58, 28.15], [3.2, 0.79, 27.66], [-1.17, 6.9, 27.65], [4.76, 0.07, 27.66], [0.75, 1.7, 26.22], [2.21, 0.86, 26.2], [0.8, 3.47, 26.18], [2.26, 4.32, 26.2], [3.77, 1.71, 26.21], [3.77, 3.4, 26.19], [-0.26, 6.92, 24.76], [4.29, 0.85, 24.76], [2.75, 0.0, 24.76], [2.26, 2.59, 24.08], [0.24, 6.08, 23.39], [4.77, 1.7, 23.39], [-2.75, 7.81, 23.39], [2.28, 4.31, 21.94], [3.75, 3.47, 21.95], [2.28, 0.86, 21.94], [3.75, 1.7, 21.94], [0.76, 6.96, 21.95], [5.27, 0.82, 21.94], [1.22, 4.38, 20.5], [1.23, 0.8, 20.5], [4.33, 2.59, 20.5], [3.7, 0.06, 19.94], [1.74, 3.46, 19.17], [1.75, 1.7, 19.16], [3.28, 2.59, 19.17], [3.82, 1.68, 17.72], [5.27, 0.73, 17.94], [-0.72, 5.98, 17.48], [0.82, 6.88, 17.46], [-2.17, 6.89, 17.95], [2.25, 0.78, 17.7]], "largest_force_eV_per_A": 0.05}, "notes_on_the_results": {"warnings": ["ScB₁₂ has few states at its Fermi level, which its faces, strain or doping can therefore move, and it's calculated without spin–orbit coupling."]}, "run_times": ["structure search with the learned potential PET-MAD and D3 (213 atoms): 522 s on 16 vCPUs (AMD EPYC).", "r²SCAN+rVV10 relaxation of a slab in our DFT code, 5 runs (96 to 213 atoms): 56 to 375 s each on 16 vCPUs (AMD EPYC).", "r²SCAN+rVV10 single point of a slab in our DFT code, 2 runs (213 atoms): 282 to 290 s each on 60 vCPUs (AMD EPYC).", "r²SCAN+rVV10 single point of a slab in our DFT code, 3 runs (96 to 117 atoms): 116 to 177 s each on 16 vCPUs (AMD EPYC)."]}